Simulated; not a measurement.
{"formula": "RbClO3", "space_group": "R3m", "property": "electric field gradients and quadrupole couplings", "method": {"name": "r²SCAN", "program": "dft", "known_error": "In our tests on 74 crystals, 83 quadrupole couplings of various elements lay typically 10% from the measured ones, and within 25% four times in five, though small ones can be far off."}, "notes": ["The gradients are for atoms at rest. Vzz is the tensor's principal value of largest size. A coupling is the size of eQVzz/h, for the isotope's tabulated quadrupole moment Q (Stone, IAEA, INDC(NDS)-0833, 2021).", "The remaining notes are on the crystal's structure and ground state.", "The gap in r²SCAN is typically 20 to 30% too narrow, by our tests."], "caution": "The crystal's structure or ground state is in some doubt; see the notes after the results.", "values": {"sites": {"Rb": {"Vzz_1e21_V_per_m2": 2.15, "asymmetry": 0.0, "isotope": "87Rb", "quadrupole_coupling_size_MHz": 6.93, "highest_NQR_line_MHz": 3.47}, "Cl": {"Vzz_1e21_V_per_m2": -28.9, "asymmetry": 0.0, "Vzz_axis": "along c", "isotope": "35Cl", "quadrupole_coupling_size_MHz": 57.0, "highest_NQR_line_MHz": 28.5}, "O": {"Vzz_1e21_V_per_m2": 18.7, "asymmetry": 0.08, "isotope": "17O", "quadrupole_coupling_size_MHz": 11.6, "highest_NQR_line_MHz": 3.47}}}, "structure": {"cell": {"a": 6.077, "c": 8.113}, "sites": [["Rb", "3a", 0, 0, 0], ["Cl", "3a", 0, 0, 0.4665], ["O", "9b", 0.1314, 0.8686, 0.3961]], "relaxed_in": "r²SCAN", "starting_structure": "a measured one from the Crystallography Open Database"}, "ground_state": {"method": "r²SCAN", "program": "dft", "energy_above_hull_meV_per_atom": 97, "magnetic_order": "none"}, "notes_on_the_results": {"notes": ["By Löwdin's projections, Cl's p orbital along the axis of Vzz holds 1.48 electrons, and the two across it 0.97 each on average. These counts move charge from anions to cations, so they compare only between sites with like neighbours, and to about 0.03 electron. In our tests such counts followed large changes of a gradient, but not always those of about 10%.", "The remaining notes are on the crystal's structure and ground state.", "Learned potentials relaxed some other structures of this formula and put them higher, and DFT didn't calculate them, so one may still be lower."]}, "run_times": {"this_property": ["r²SCAN single point with electric field gradients (5 atoms, 500 k-points): 6 s on 4 vCPUs (AMD EPYC).", "r²SCAN single point (5 atoms, 500 k-points): 7 s on 4 vCPUs (AMD EPYC).", "Together these used 52 vCPU-seconds."]}}